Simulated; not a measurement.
{"formula": "Hf5Cu3", "space_group": "P4/mmm", "property": "Bader charges", "method": {"name": "r²SCAN, with Bader's analysis of the density", "program": "our DFT code", "known_error": "In our tests on over 100 crystals, our DFT code's and VASP's mean charges of an element differed by 0.01 e in the median, and by about 0.3 e at most, in perchlorates, where our DFT code's match a calculation with all the electrons."}, "notes": ["A Bader charge is not an oxidation state: in a salt it's usually smaller, and in an alloy it also counts how the atoms share the space.", "Our own script averages the atoms' charges, and gives any maximum of the density on a bond between two like atoms of a non-metal or metalloid to those atoms.", "Electrons between the atoms, as in an electride, count as an atom's unless the density has a maximum there.", "The values leave out spin–orbit coupling."], "caution": "Some of these results are doubtful; see the notes after them.", "values": {"mean_charges_e": {"Hf": null, "Cu": -1.22}, "mean_basin_volumes_Å3": {"Hf": 17.4, "Cu": 18.5}, "electrons_outside_the_atoms_per_formula_unit": null}, "structure": {"cell": {"a": 3.162, "c": 14.477}, "sites": [["Hf", "1a", 0, 0, 0], ["Hf", "2g", 0, 0, 0.2355], ["Hf", "2h", 0.5, 0.5, 0.3799], ["Cu", "1b", 0, 0, 0.5], ["Cu", "2h", 0.5, 0.5, 0.1124]], "relaxed_in": "r²SCAN", "starting_structure": "a calculated one from the Alexandria database"}, "ground_state": {"method": "r²SCAN", "program": "our DFT code", "energy_above_hull_meV_per_atom": 33, "magnetic_order": "ferromagnetic", "kind_of_order_is_decided_in_this_method": false}, "notes_on_the_results": {"notes": ["The density has maxima away from the nuclei, whose 0.54 electrons per formula unit belong to no atom.", "Some are so faint that a small change of the density could remove them. Hf has +0.84 e with them and about +0.73 without, so its charge is not settled.", "The remaining notes are on the crystal's structure and ground state.", "The magnetic order is undecided, since the lowest states are too close to rank with confidence. DFT often gives a metal weak moments that the real one lacks, so this one's may not be real."]}, "run_times": {"this_property": ["Our DFT code, r²SCAN single point with Bader charges (8 atoms, 676 k-points, spin-polarised): 6.1 min on 4 vCPUs (Intel Xeon)."]}}